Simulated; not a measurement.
{"material": "monolayer WSSe (S side down) on TaN(100)", "family": "contacts to monolayer semiconductors", "design": {"channel": "S-down-WSSe", "contact": "TaN", "face": null}, "system": "monolayer WSSe (S side down) on TaN(100)", "channel": "WSSe (S side down)", "contact": "TaN", "contact_structure": "rock salt", "contact_face": "(100)", "method": "One unstrained sheet on a slab of the contact, relaxed in r²SCAN+rVV10 by our DFT code, with 0.1 eV of Gaussian smearing, from a structure that the learned potential PET-MAD had chosen and relaxed. The free sheet's HSE06 band edges, with spin–orbit shifts from r²SCAN in VASP, are placed by the electrostatic potential at the sheet's innermost atoms. The values are the cells' weighted mean.", "check_against_measurements": {"summary": "Against published spectra of 18 monolayers on clean conductors (such as those of Bruix et al.), hole barriers were 0.20 eV off (root mean square, and 0.64 at worst), and the change from one channel to another 0.13 eV off, while three monolayer transistors' electron barriers (Xing et al. and Liu et al.) were 0.16 to 0.63 eV under the calculated ones. The change from one contact to another is much less sure: in those spectra it was 0.23 eV off, no better than predicting no change (0.20), and in devices, mostly of thicker flakes that were calculated as one sheet, it was 0.34 eV off against 0.42, a gain that rests on one laboratory's series, with only 5 of 14 large calculated changes measured at half their size or more. One more measured contact gave no result, as its relaxation didn't settle. A later comparison, with one spectrum each of MoSSe, WSSe, PtTe₂, phosphorene, arsenene and PbI₂ (such as that of Sakano et al.), was worse: their hole barriers were 0.38 eV off (0.73 for phosphorene), and a change of channel 0.41 eV, against 0.73 for predicting none. Beyond those, only the dichalcogenides of Mo and W, PtSe₂, InSe and GaSe were compared. The other properties, the metallic compounds and most of the other contacts weren't.", "properties": {"electron barrier": {"bar": "missed, with an error of 0.23 eV in a change of contact in spectra, against 0.20 for predicting no change, though it met the bar in devices and, over all the spectra, for a change of channel", "least_change_taken_as_resolved": "0.45 eV"}, "hole barrier": {"bar": "missed, with an error of 0.23 eV in a change of contact in spectra, against 0.20 for predicting no change, though it met the bar in devices and, over all the spectra, for a change of channel", "least_change_taken_as_resolved": "0.45 eV"}}, "failed": {"a barrier's change between two contacts, against spectra": "an error in a change of 0.23 eV, against a bar of 0.40 and 0.20 for predicting no change, though it beat that against devices"}}, "limits": "This is an ideal, clean and static contact to an undoped sheet, unlike a metal that is evaporated straight onto one. The free sheet's edges are moved rigidly, which leaves out the contact's screening of the gap and the mixing of their states. Barriers read from transistors can be far lower. Only pure Fe, Co and Ni have spin, and no charge density wave is looked for, though a contact's free top layer can relax into one. The sheet can shift one thin slab's work function by up to about 0.3 eV.", "notes": ["its edges are moved with the potential at its middle, so once carriers enter a band that lies on one side, the barriers can be off by about 0.3 eV"], "caution": "Some of these results are doubtful; see the notes after them.", "definitions": "The electron barrier is the sheet's conduction edge less the Fermi level, and the hole barrier the Fermi level less its valence edge. The spacing is between the two facing planes of atoms. The work of separation parts the two without letting either relax.", "free_sheet": {"structure": "Janus 2H", "lattice_A": [3.233, 3.233], "ionisation_energy_eV": 5.964, "electron_affinity_eV": 4.034}, "values": {"electron_barrier_eV": 0.445, "hole_barrier_eV": 1.485, "work_function_of_slab_underside_eV": 3.124, "vacuum_level_change_on_adding_sheet_eV": 0.72, "rigid_work_of_separation_J_per_m2": 1.44, "spacing_between_outer_planes_A": 2.657}, "cells": [{"contact_thickness": "4 planes", "contact_strains": [0.0422, -0.0154], "area_A2": 108.62, "weight": 0.5, "values": {"electron_barrier_eV": 0.408, "hole_barrier_eV": 1.522, "work_function_of_slab_underside_eV": 3.125, "vacuum_level_change_on_adding_sheet_eV": 0.681, "rigid_work_of_separation_J_per_m2": 1.33, "spacing_between_outer_planes_A": 2.658}, "largest_force_eV_per_A": 0.025, "structure_from_learned_potential": {"cell_A": [[-9.699, 0.0, 0.0], [3.233, -11.199, 0.0], [0.0, 0.0, 26.985]], "symbols": ["W", "S", "Se", "W", "S", "Se", "W", "S", "Se", "W", "S", "Se", "W", "S", "Se", "W", "S", "Se", "W", "S", "Se", "W", "S", "Se", "W", "S", "Se", "W", "S", "Se", "W", "S", "Se", "W", "S", "Se", "Ta", "Ta", "Ta", "Ta", "Ta", "Ta", "Ta", "Ta", "Ta", "Ta", "Ta", "N", "N", "N", "N", "N", "N", "N", "N", "N", "N", "N", "Ta", "Ta", "Ta", "Ta", "Ta", "Ta", "Ta", "Ta", "Ta", "Ta", "Ta", "N", "N", "N", "N", "N", "N", "N", "N", "N", "N", "N", "Ta", "Ta", "Ta", "Ta", "Ta", "Ta", "Ta", "Ta", "Ta", "Ta", "Ta", "N", "N", "N", "N", "N", "N", "N", "N", "N", "N", "N", "Ta", "Ta", "Ta", "Ta", "Ta", "Ta", "Ta", "Ta", "Ta", "Ta", "Ta", "N", "N", "N", "N", "N", "N", "N", "N", "N", "N", "N"], "positions_A": [[-13.199, -8.463, 18.263], [-13.156, -6.578, 16.771], [-13.161, -6.605, 19.984], [-14.789, -5.688, 18.293], [-14.752, -3.893, 16.714], [-14.793, -3.797, 19.954], [-16.389, -2.894, 18.188], [-16.428, -1.017, 16.616], [-16.42, -1.014, 19.877], [-9.991, -8.488, 18.252], [-9.935, -6.619, 16.756], [-9.944, -6.617, 19.975], [-11.537, -5.656, 18.279], [-11.506, -3.798, 16.723], [-11.518, -3.775, 19.949], [-13.164, -2.903, 18.239], [-13.2, -1.065, 16.696], [-13.208, -1.022, 19.914], [-14.822, -0.081, 18.18], [-14.859, 1.816, 16.686], [-14.828, 1.754, 19.943], [-6.749, -8.486, 18.277], [-6.718, -6.639, 16.774], [-6.724, -6.62, 19.985], [-8.323, -5.676, 18.272], [-8.284, -3.849, 16.675], [-8.298, -3.78, 19.934], [-9.901, -2.858, 18.213], [-9.951, -0.957, 16.684], [-9.93, -0.996, 19.907], [-11.588, -0.09, 18.223], [-11.632, 1.779, 16.733], [-11.608, 1.756, 19.952], [-8.334, -0.044, 18.188], [-8.373, 1.88, 16.717], [-8.345, 1.773, 19.955], [1.129, -6.879, 13.688], [0.414, -10.07, 13.708], [-0.015, -0.203, 13.714], [-1.019, -3.176, 13.708], [-1.759, -6.354, 13.685], [-2.434, -9.317, 13.735], [-3.805, -1.869, 13.713], [-4.898, -4.732, 13.712], [-5.394, -8.524, 13.714], [-6.742, -1.02, 13.775], [-7.849, -3.934, 13.735], [-3.595, -7.406, 13.855], [-4.456, -10.338, 13.949], [-1.531, -11.227, 13.985], [-5.83, -2.918, 13.955], [-6.71, -5.845, 13.862], [2.313, -9.17, 13.887], [-8.738, -2.027, 13.976], [0.006, -5.061, 13.978], [-0.609, -8.17, 13.984], [-1.914, -1.021, 13.942], [-2.899, -4.119, 13.888], [-6.613, -6.109, 11.747], [2.204, -9.163, 11.747], [-4.556, -10.181, 11.747], [-8.67, -2.036, 11.747], [0.147, -5.091, 11.747], [-0.735, -8.145, 11.747], [-1.91, -1.018, 11.747], [-2.792, -4.072, 11.747], [-3.674, -7.127, 11.747], [-4.85, 0.0, 11.747], [-5.731, -3.054, 11.747], [-1.763, -6.109, 11.512], [-2.645, -9.163, 11.512], [0.294, -10.181, 11.512], [-3.821, -2.036, 11.512], [-4.702, -5.091, 11.512], [-5.584, -8.145, 11.512], [-6.76, -1.018, 11.512], [-7.642, -4.072, 11.512], [1.176, -7.127, 11.512], [0.0, 0.0, 11.512], [-0.882, -3.054, 11.512], [-4.702, -5.091, 9.268], [-5.584, -8.145, 9.268], [-2.645, -9.163, 9.268], [-6.76, -1.018, 9.268], [-7.642, -4.072, 9.268], [1.176, -7.127, 9.268], [0.0, 0.0, 9.268], [-0.882, -3.054, 9.268], [-1.763, -6.109, 9.268], [0.294, -10.181, 9.268], [-3.821, -2.036, 9.268], [0.147, -5.091, 9.509], [-0.735, -8.145, 9.509], [2.204, -9.163, 9.509], [-1.91, -1.018, 9.509], [-2.792, -4.072, 9.509], [-3.674, -7.127, 9.509], [-1.616, -11.199, 9.509], [-5.731, -3.054, 9.509], [-6.613, -6.109, 9.509], [-4.556, -10.181, 9.509], [-8.67, -2.036, 9.509], [-2.792, -4.072, 7.346], [-3.674, -7.127, 7.346], [-0.735, -8.145, 7.346], [-1.616, -11.199, 7.346], [-5.731, -3.054, 7.346], [-6.613, -6.109, 7.346], [-4.556, -10.181, 7.346], [-8.67, -2.036, 7.346], [0.147, -5.091, 7.346], [2.204, -9.163, 7.346], [-1.91, -1.018, 7.346], [-7.642, -4.072, 7.0], [1.176, -7.127, 7.0], [-5.584, -8.145, 7.0], [0.0, 0.0, 7.0], [-0.882, -3.054, 7.0], [-1.763, -6.109, 7.0], [0.294, -10.181, 7.0], [-3.821, -2.036, 7.0], [-4.702, -5.091, 7.0], [-2.645, -9.163, 7.0], [-6.76, -1.018, 7.0]]}, "structure_after_dft": {"cell_A": [[-9.699, 0.0, 0.0], [3.233, -11.199, 0.0], [0.0, 0.0, 26.985]], "symbols": ["W", "S", "Se", "W", "S", "Se", "W", "S", "Se", "W", "S", "Se", "W", "S", "Se", "W", "S", "Se", "W", "S", "Se", "W", "S", "Se", "W", "S", "Se", "W", "S", "Se", "W", "S", "Se", "W", "S", "Se", "Ta", "Ta", "Ta", "Ta", "Ta", "Ta", "Ta", "Ta", "Ta", "Ta", "Ta", "N", "N", "N", "N", "N", "N", "N", "N", "N", "N", "N", "Ta", "Ta", "Ta", "Ta", "Ta", "Ta", "Ta", "Ta", "Ta", "Ta", "Ta", "N", "N", "N", "N", "N", "N", "N", "N", "N", "N", "N", "Ta", "Ta", "Ta", "Ta", "Ta", "Ta", "Ta", "Ta", "Ta", "Ta", "Ta", "N", "N", "N", "N", "N", "N", "N", "N", "N", "N", "N", "Ta", "Ta", "Ta", "Ta", "Ta", "Ta", "Ta", "Ta", "Ta", "Ta", "Ta", "N", "N", "N", "N", "N", "N", "N", "N", "N", "N", "N"], "positions_A": [[-13.264, -8.5, 18.137], [-13.073, -6.569, 16.686], [-13.058, -6.595, 19.832], [-14.717, -5.672, 18.186], [-14.683, -3.934, 16.558], [-14.71, -3.786, 19.833], [-16.3, -2.942, 18.054], [-16.419, -1.001, 16.537], [-16.408, -0.991, 19.7], [-9.932, -8.44, 18.101], [-9.838, -6.6, 16.588], [-9.882, -6.6, 19.832], [-11.422, -5.58, 18.118], [-11.424, -3.72, 16.517], [-11.447, -3.729, 19.812], [-13.096, -2.899, 18.087], [-13.168, -1.076, 16.541], [-13.154, -1.004, 19.757], [-14.768, -0.075, 18.04], [-14.848, 1.848, 16.562], [-14.779, 1.778, 19.778], [-6.622, -8.514, 18.157], [-6.644, -6.633, 16.689], [-6.669, -6.619, 19.871], [-8.266, -5.663, 18.142], [-8.192, -3.859, 16.531], [-8.228, -3.771, 19.784], [-9.832, -2.887, 18.053], [-9.828, -0.886, 16.564], [-9.833, -0.96, 19.707], [-11.542, -0.078, 18.065], [-11.605, 1.783, 16.575], [-11.566, 1.762, 19.801], [-8.264, 0.221, 18.056], [-8.356, 2.015, 16.439], [-8.312, 1.849, 19.983], [1.092, -6.827, 13.766], [0.52, -9.997, 13.816], [0.055, -0.245, 13.827], [-1.168, -3.086, 13.839], [-1.797, -6.327, 13.764], [-2.408, -9.28, 13.828], [-3.742, -1.862, 13.82], [-4.948, -4.706, 13.827], [-5.326, -8.56, 13.86], [-6.708, -1.019, 13.849], [-7.843, -3.936, 13.836], [-3.636, -7.347, 13.926], [-4.402, -10.387, 14.014], [-1.478, -11.192, 14.01], [-5.808, -2.87, 14.019], [-6.709, -5.868, 13.917], [2.362, -9.045, 13.936], [-8.768, -2.074, 14.032], [-0.052, -4.965, 14.023], [-0.591, -8.154, 14.062], [-1.893, -0.878, 14.036], [-2.94, -4.239, 13.967], [-6.613, -6.109, 11.834], [2.204, -9.163, 11.834], [-4.556, -10.181, 11.834], [-8.67, -2.036, 11.834], [0.147, -5.091, 11.834], [-0.735, -8.145, 11.834], [-1.91, -1.018, 11.834], [-2.792, -4.072, 11.834], [-3.674, -7.127, 11.834], [-4.85, 0.0, 11.834], [-5.731, -3.054, 11.834], [-1.763, -6.109, 11.615], [-2.645, -9.163, 11.615], [0.294, -10.181, 11.615], [-3.821, -2.036, 11.615], [-4.702, -5.091, 11.615], [-5.584, -8.145, 11.615], [-6.76, -1.018, 11.615], [-7.642, -4.072, 11.615], [1.176, -7.127, 11.615], [0.0, 0.0, 11.615], [-0.882, -3.054, 11.615], [-4.702, -5.091, 9.361], [-5.584, -8.145, 9.361], [-2.645, -9.163, 9.361], [-6.76, -1.018, 9.361], [-7.642, -4.072, 9.361], [1.176, -7.127, 9.361], [0.0, 0.0, 9.361], [-0.882, -3.054, 9.361], [-1.763, -6.109, 9.361], [0.294, -10.181, 9.361], [-3.821, -2.036, 9.361], [0.147, -5.091, 9.573], [-0.735, -8.145, 9.573], [2.204, -9.163, 9.573], [-1.91, -1.018, 9.573], [-2.792, -4.072, 9.573], [-3.674, -7.127, 9.573], [-1.616, -11.199, 9.573], [-5.731, -3.054, 9.573], [-6.613, -6.109, 9.573], [-4.556, -10.181, 9.573], [-8.67, -2.036, 9.573], [-2.792, -4.072, 7.448], [-3.674, -7.127, 7.448], [-0.735, -8.145, 7.448], [-1.616, -11.199, 7.448], [-5.731, -3.054, 7.448], [-6.613, -6.109, 7.448], [-4.556, -10.181, 7.448], [-8.67, -2.036, 7.448], [0.147, -5.091, 7.448], [2.204, -9.163, 7.448], [-1.91, -1.018, 7.448], [-7.642, -4.072, 7.064], [1.176, -7.127, 7.064], [-5.584, -8.145, 7.064], [0.0, 0.0, 7.064], [-0.882, -3.054, 7.064], [-1.763, -6.109, 7.064], [0.294, -10.181, 7.064], [-3.821, -2.036, 7.064], [-4.702, -5.091, 7.064], [-2.645, -9.163, 7.064], [-6.76, -1.018, 7.064]]}}, {"contact_thickness": "5 planes", "contact_strains": [0.0422, -0.0154], "area_A2": 108.62, "weight": 0.5, "values": {"electron_barrier_eV": 0.482, "hole_barrier_eV": 1.448, "work_function_of_slab_underside_eV": 3.122, "vacuum_level_change_on_adding_sheet_eV": 0.758, "rigid_work_of_separation_J_per_m2": 1.55, "spacing_between_outer_planes_A": 2.656}, "largest_force_eV_per_A": 0.02, "structure_from_learned_potential": {"cell_A": [[-9.699, 0.0, 0.0], [3.233, -11.199, 0.0], [0.0, 0.0, 29.106]], "symbols": ["W", "S", "Se", "W", "S", "Se", "W", "S", "Se", "W", "S", "Se", "W", "S", "Se", "W", "S", "Se", "W", "S", "Se", "W", "S", "Se", "W", "S", "Se", "W", "S", "Se", "W", "S", "Se", "W", "S", "Se", "Ta", "Ta", "Ta", "Ta", "Ta", "Ta", "Ta", "Ta", "Ta", "Ta", "Ta", "N", "N", "N", "N", "N", "N", "N", "N", "N", "N", "N", "Ta", "Ta", "Ta", "Ta", "Ta", "Ta", "Ta", "Ta", "Ta", "Ta", "Ta", "N", "N", "N", "N", "N", "N", "N", "N", "N", "N", "N", "Ta", "Ta", "Ta", "Ta", "Ta", "Ta", "Ta", "Ta", "Ta", "Ta", "Ta", "N", "N", "N", "N", "N", "N", "N", "N", "N", "N", "N", "Ta", "Ta", "Ta", "Ta", "Ta", "Ta", "Ta", "Ta", "Ta", "Ta", "Ta", "N", "N", "N", "N", "N", "N", "N", "N", "N", "N", "N", "Ta", "Ta", "Ta", "Ta", "Ta", "Ta", "Ta", "Ta", "Ta", "Ta", "Ta", "N", "N", "N", "N", "N", "N", "N", "N", "N", "N", "N"], "positions_A": [[-9.18, -15.052, 20.32], [-9.199, -13.178, 18.835], [-9.174, -13.209, 22.072], [-10.771, -12.228, 20.38], [-10.694, -10.362, 18.855], [-10.693, -10.348, 22.076], [-12.323, -9.439, 20.394], [-12.32, -7.622, 18.82], [-12.34, -7.548, 22.043], [-5.921, -15.036, 20.346], [-5.947, -13.148, 18.888], [-5.934, -13.2, 22.093], [-7.553, -12.249, 20.391], [-7.46, -10.427, 18.842], [-7.513, -10.36, 22.083], [-9.08, -9.415, 20.338], [-9.069, -7.534, 18.724], [-9.067, -7.53, 21.999], [-10.719, -6.642, 20.319], [-10.787, -4.758, 18.822], [-10.773, -4.791, 22.027], [-2.695, -15.005, 20.292], [-2.723, -13.086, 18.831], [-2.673, -13.198, 22.087], [-4.298, -12.24, 20.423], [-4.241, -10.4, 18.906], [-4.263, -10.356, 22.106], [-5.878, -9.456, 20.375], [-5.845, -7.668, 18.728], [-5.888, -7.546, 22.009], [-7.468, -6.613, 20.254], [-7.547, -4.681, 18.712], [-7.505, -4.781, 21.997], [-4.269, -6.672, 20.288], [-4.335, -4.801, 18.724], [-4.322, -4.799, 21.99], [0.995, -7.165, 16.028], [0.256, -10.396, 15.948], [-0.1, 0.328, 15.964], [-0.833, -2.975, 15.937], [-1.683, -6.192, 15.94], [-2.826, -8.899, 15.947], [-3.628, -2.066, 15.966], [-4.636, -4.988, 16.062], [-5.615, -8.056, 16.033], [-6.595, -1.354, 15.977], [-7.586, -4.325, 16.039], [-3.718, -6.988, 16.041], [-4.61, -10.075, 15.988], [-1.623, -11.35, 15.999], [-5.646, -3.138, 16.052], [-6.619, -6.178, 16.03], [2.088, -9.05, 16.015], [-8.567, -2.133, 15.992], [0.152, -5.072, 16.016], [-0.802, -8.289, 16.017], [-1.77, -1.012, 16.076], [-2.685, -4.114, 16.019], [-6.613, -6.109, 13.776], [2.204, -9.163, 13.776], [-4.556, -10.181, 13.776], [-8.67, -2.036, 13.776], [0.147, -5.091, 13.776], [-0.735, -8.145, 13.776], [-1.91, -1.018, 13.776], [-2.792, -4.072, 13.776], [-3.674, -7.127, 13.776], [-4.85, 0.0, 13.776], [-5.731, -3.054, 13.776], [-1.763, -6.109, 13.958], [-2.645, -9.163, 13.958], [0.294, -10.181, 13.958], [-3.821, -2.036, 13.958], [-4.702, -5.091, 13.958], [-5.584, -8.145, 13.958], [-6.76, -1.018, 13.958], [-7.642, -4.072, 13.958], [1.176, -7.127, 13.958], [0.0, 0.0, 13.958], [-0.882, -3.054, 13.958], [-4.702, -5.091, 11.782], [-5.584, -8.145, 11.782], [-2.645, -9.163, 11.782], [-6.76, -1.018, 11.782], [-7.642, -4.072, 11.782], [1.176, -7.127, 11.782], [0.0, 0.0, 11.782], [-0.882, -3.054, 11.782], [-1.763, -6.109, 11.782], [0.294, -10.181, 11.782], [-3.821, -2.036, 11.782], [0.147, -5.091, 11.492], [-0.735, -8.145, 11.492], [2.204, -9.163, 11.492], [-1.91, -1.018, 11.492], [-2.792, -4.072, 11.492], [-3.674, -7.127, 11.492], [-1.616, -11.199, 11.492], [-5.731, -3.054, 11.492], [-6.613, -6.109, 11.492], [-4.556, -10.181, 11.492], [-8.67, -2.036, 11.492], [-2.792, -4.072, 9.269], [-3.674, -7.127, 9.269], [-0.735, -8.145, 9.269], [-1.616, -11.199, 9.269], [-5.731, -3.054, 9.269], [-6.613, -6.109, 9.269], [-4.556, -10.181, 9.269], [-8.67, -2.036, 9.269], [0.147, -5.091, 9.269], [2.204, -9.163, 9.269], [-1.91, -1.018, 9.269], [-7.642, -4.072, 9.541], [1.176, -7.127, 9.541], [-5.584, -8.145, 9.541], [0.0, 0.0, 9.541], [-0.882, -3.054, 9.541], [-1.763, -6.109, 9.541], [0.294, -10.181, 9.541], [-3.821, -2.036, 9.541], [-4.702, -5.091, 9.541], [-2.645, -9.163, 9.541], [-6.76, -1.018, 9.541], [-0.882, -3.054, 7.353], [-1.763, -6.109, 7.353], [1.176, -7.127, 7.353], [0.294, -10.181, 7.353], [-3.821, -2.036, 7.353], [-4.702, -5.091, 7.353], [-2.645, -9.163, 7.353], [-6.76, -1.018, 7.353], [-7.642, -4.072, 7.353], [-5.584, -8.145, 7.353], [0.0, 0.0, 7.353], [-5.731, -3.054, 7.0], [-6.613, -6.109, 7.0], [-3.674, -7.127, 7.0], [-4.556, -10.181, 7.0], [-8.67, -2.036, 7.0], [0.147, -5.091, 7.0], [2.204, -9.163, 7.0], [-1.91, -1.018, 7.0], [-2.792, -4.072, 7.0], [-0.735, -8.145, 7.0], [-1.616, -11.199, 7.0]]}, "structure_after_dft": {"cell_A": [[-9.699, 0.0, 0.0], [3.233, -11.199, 0.0], [0.0, 0.0, 29.106]], "symbols": ["W", "S", "Se", "W", "S", "Se", "W", "S", "Se", "W", "S", "Se", "W", "S", "Se", "W", "S", "Se", "W", "S", "Se", "W", "S", "Se", "W", "S", "Se", "W", "S", "Se", "W", "S", "Se", "W", "S", "Se", "Ta", "Ta", "Ta", "Ta", "Ta", "Ta", "Ta", "Ta", "Ta", "Ta", "Ta", "N", "N", "N", "N", "N", "N", "N", "N", "N", "N", "N", "Ta", "Ta", "Ta", "Ta", "Ta", "Ta", "Ta", "Ta", "Ta", "Ta", "Ta", "N", "N", "N", "N", "N", "N", "N", "N", "N", "N", "N", "Ta", "Ta", "Ta", "Ta", "Ta", "Ta", "Ta", "Ta", "Ta", "Ta", "Ta", "N", "N", "N", "N", "N", "N", "N", "N", "N", "N", "N", "Ta", "Ta", "Ta", "Ta", "Ta", "Ta", "Ta", "Ta", "Ta", "Ta", "Ta", "N", "N", "N", "N", "N", "N", "N", "N", "N", "N", "N", "Ta", "Ta", "Ta", "Ta", "Ta", "Ta", "Ta", "Ta", "Ta", "Ta", "Ta", "N", "N", "N", "N", "N", "N", "N", "N", "N", "N", "N"], "positions_A": [[-9.352, -15.305, 20.182], [-9.44, -13.396, 18.681], [-9.361, -13.45, 21.915], [-11.078, -12.544, 20.276], [-10.847, -10.612, 18.797], [-10.846, -10.626, 21.946], [-12.512, -9.697, 20.309], [-12.519, -7.972, 18.664], [-12.524, -7.836, 21.985], [-6.132, -15.309, 20.2], [-6.179, -13.443, 18.718], [-6.152, -13.471, 21.942], [-7.744, -12.477, 20.232], [-7.605, -10.648, 18.687], [-7.682, -10.639, 21.962], [-9.202, -9.611, 20.24], [-9.26, -7.749, 18.626], [-9.27, -7.772, 21.946], [-10.93, -6.952, 20.223], [-10.996, -5.111, 18.669], [-10.972, -5.05, 21.894], [-2.852, -15.039, 20.208], [-2.954, -13.252, 18.583], [-2.899, -13.393, 22.115], [-4.443, -12.542, 20.299], [-4.437, -10.667, 18.814], [-4.463, -10.641, 22.004], [-6.065, -9.706, 20.275], [-6.002, -7.893, 18.665], [-6.047, -7.801, 21.914], [-7.673, -6.923, 20.186], [-7.673, -4.917, 18.679], [-7.664, -5.005, 21.84], [-4.396, -6.978, 20.202], [-4.548, -5.042, 18.68], [-4.512, -5.029, 21.852], [0.936, -7.077, 16.076], [0.122, -10.377, 15.988], [-0.057, 0.38, 15.984], [-0.779, -2.786, 16.001], [-1.581, -6.035, 16.054], [-2.921, -8.808, 16.034], [-3.603, -2.102, 16.072], [-4.589, -5.082, 16.093], [-5.635, -7.985, 16.077], [-6.526, -1.473, 16.04], [-7.589, -4.354, 16.071], [-3.656, -6.928, 16.066], [-4.654, -9.996, 15.995], [-1.648, -11.385, 15.99], [-5.59, -3.254, 16.036], [-6.637, -6.133, 16.066], [2.088, -9.038, 16.012], [-8.56, -2.008, 15.963], [0.162, -4.917, 16.034], [-0.824, -8.3, 15.991], [-1.816, -0.915, 16.07], [-2.679, -4.086, 16.012], [-6.613, -6.109, 13.795], [2.204, -9.163, 13.795], [-4.556, -10.181, 13.795], [-8.67, -2.036, 13.795], [0.147, -5.091, 13.795], [-0.735, -8.145, 13.795], [-1.91, -1.018, 13.795], [-2.792, -4.072, 13.795], [-3.674, -7.127, 13.795], [-4.85, 0.0, 13.795], [-5.731, -3.054, 13.795], [-1.763, -6.109, 13.977], [-2.645, -9.163, 13.977], [0.294, -10.181, 13.977], [-3.821, -2.036, 13.977], [-4.702, -5.091, 13.977], [-5.584, -8.145, 13.977], [-6.76, -1.018, 13.977], [-7.642, -4.072, 13.977], [1.176, -7.127, 13.977], [0.0, 0.0, 13.977], [-0.882, -3.054, 13.977], [-4.702, -5.091, 11.801], [-5.584, -8.145, 11.801], [-2.645, -9.163, 11.801], [-6.76, -1.018, 11.801], [-7.642, -4.072, 11.801], [1.176, -7.127, 11.801], [0.0, 0.0, 11.801], [-0.882, -3.054, 11.801], [-1.763, -6.109, 11.801], [0.294, -10.181, 11.801], [-3.821, -2.036, 11.801], [0.147, -5.091, 11.521], [-0.735, -8.145, 11.521], [2.204, -9.163, 11.521], [-1.91, -1.018, 11.521], [-2.792, -4.072, 11.521], [-3.674, -7.127, 11.521], [-1.616, -11.199, 11.521], [-5.731, -3.054, 11.521], [-6.613, -6.109, 11.521], [-4.556, -10.181, 11.521], [-8.67, -2.036, 11.521], [-2.792, -4.072, 9.312], [-3.674, -7.127, 9.312], [-0.735, -8.145, 9.312], [-1.616, -11.199, 9.312], [-5.731, -3.054, 9.312], [-6.613, -6.109, 9.312], [-4.556, -10.181, 9.312], [-8.67, -2.036, 9.312], [0.147, -5.091, 9.312], [2.204, -9.163, 9.312], [-1.91, -1.018, 9.312], [-7.642, -4.072, 9.547], [1.176, -7.127, 9.547], [-5.584, -8.145, 9.547], [0.0, 0.0, 9.547], [-0.882, -3.054, 9.547], [-1.763, -6.109, 9.547], [0.294, -10.181, 9.547], [-3.821, -2.036, 9.547], [-4.702, -5.091, 9.547], [-2.645, -9.163, 9.547], [-6.76, -1.018, 9.547], [-0.882, -3.054, 7.403], [-1.763, -6.109, 7.403], [1.176, -7.127, 7.403], [0.294, -10.181, 7.403], [-3.821, -2.036, 7.403], [-4.702, -5.091, 7.403], [-2.645, -9.163, 7.403], [-6.76, -1.018, 7.403], [-7.642, -4.072, 7.403], [-5.584, -8.145, 7.403], [0.0, 0.0, 7.403], [-5.731, -3.054, 7.014], [-6.613, -6.109, 7.014], [-3.674, -7.127, 7.014], [-4.556, -10.181, 7.014], [-8.67, -2.036, 7.014], [0.147, -5.091, 7.014], [2.204, -9.163, 7.014], [-1.91, -1.018, 7.014], [-2.792, -4.072, 7.014], [-0.735, -8.145, 7.014], [-1.616, -11.199, 7.014]]}}], "notes_on_the_results": {"notes": ["in the first cell, the contact's top atoms have rearranged, by up to 0.50 Å over the learned potential's relaxation and DFT's, while the slab's underside was held flat, so the barriers and the step in the vacuum level include any change that this makes in the contact", "in the second cell, the contact's top atoms have rearranged, by up to 0.53 Å over the learned potential's relaxation and DFT's, while the slab's underside was held flat, so the barriers and the step in the vacuum level include any change that this makes in the contact", "the sheet is polar, so its ionisation energy and affinity are those of the side that faces the contact; on the free sheet's far side the vacuum level differs from that side's by −0.71 eV, in r²SCAN", "the sheet is chemically bound, by over 1 J/m², so mixed states may lie in its gap, and the barriers only say where the free sheet's edges would lie"]}, "run_times": ["starting structure from the learned potential PET-MAD, 2 runs (124 to 146 atoms): 126 to 179 s each on 16 vCPUs (AMD EPYC).", "r²SCAN+rVV10 relaxation in our DFT code, 2 runs (124 to 146 atoms): 934 to 1,220 s each on 60 vCPUs (AMD EPYC).", "r²SCAN+rVV10 single point in our DFT code, 2 runs (124 to 146 atoms): 152 to 248 s each on 60 vCPUs (AMD EPYC).", "r²SCAN+rVV10 single points on the whole and its two parts in our DFT code, 2 runs (124 to 146 atoms): 164 to 235 s each on 60 vCPUs (AMD EPYC, Intel Xeon)."]}